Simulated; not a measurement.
{"formula": "BaMgInGa2", "space_group": "I-4m2", "property": "plasma frequency and Fermi velocity", "method": {"name": "r²SCAN", "program": "The DFT code and BoltzTraP2 26.3.1", "known_error": "In our tests on 28 metals, its plasma frequencies missed the measured ones by 13% in the median and were mostly too high, most of all in the magnets Fe and FeSn, at 1.7 and 2.6 times the measured."}, "notes": ["BoltzTraP2 interpolated the bands from 153 irreducible k-points. The sums over the Fermi surface are at 300 K, without spin–orbit coupling. The plasma frequency is Drude's, unscreened. All electrons are taken to have one mean free path λ, which isn't calculated. Correlations that make electrons heavier are left out."], "structure": {"cell": {"a": 4.647, "c": 11.758}, "sites": [["Ba", "2a", 0, 0, 0], ["Mg", "2c", 0, 0.5, 0.25], ["In", "2d", 0, 0.5, 0.75], ["Ga", "4e", 0, 0, 0.3897]], "relaxed_in": "r²SCAN", "starting_structure": "a calculated one from the Alexandria database"}, "values": {"plasma_frequency_eV": 4.1, "rms_fermi_velocity_1e5_m_per_s": 7.03, "resistivity_times_mean_free_path_1e-16_ohm_m2": 21.6, "lowest_plasma_frequency_eV": 3.4, "highest_plasma_frequency_eV": 4.42, "resistivity_times_mean_free_path_along_best_axis_1e-16_ohm_m2": 19.4, "resistivity_times_mean_free_path_along_worst_axis_1e-16_ohm_m2": 27.9}, "ground_state": {"method": "r²SCAN", "program": "dft", "energy_above_hull_meV_per_atom": 0, "magnetic_order": "none"}, "notes_on_the_results": {"notes": ["The plasma frequency is 4.42 eV in the ab plane and 3.40 along c, with a root mean square of 4.10. On their own k-mesh, these sums have 0.33 states per eV and atom at the Fermi level.", "The resistivity times λ is 19.4 × 10⁻¹⁶ Ω m² in the ab plane and 27.9 along c, with a harmonic mean of 21.6."]}, "run_times": {"this_property": ["r²SCAN single point with band energies, 3 runs (5 atoms, 400 k-points): from 15 s (bands at 65 k-points) to 49 s (bands at 153 k-points) on 4 vCPUs (AMD EPYC), summing to 99 s.", "BoltzTraP2, band interpolation and Boltzmann transport, 2 runs (5 atoms, 4 bands): 6 s (153 irreducible k-points) and 8 s (65 irreducible k-points) on 4 vCPUs (Intel Xeon).", "Together these used 7.5 vCPU-minutes."]}}